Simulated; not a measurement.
{"formula": "BaMg2P2", "space_group": "P-3m1", "property": "point defect", "of": {"defect": "La on Ba's site"}, "method": {"name": "r²SCAN+rVV10 supercell at one k-point, searched from several starting structures in PBEsol, corrected for its size, and set against HSE06's band edges", "program": "VASP 6.6.1, with our DFT code for the band edges and the permittivity, and pydefect 0.10.1 for the correction", "known_error": "Twenty donors' levels were 0.15 eV from measured ones on average, but the seven deeper than 0.1 eV were 0.4 off and the worst 1.4; formation energies were 0.5 eV off for Schottky and Frenkel pairs, nearly all in halides, and a like calculation of neutral oxygen vacancies was 0.8 eV off."}, "notes": ["Charges from +1 to −3 were calculated, in a supercell of 50 atoms whose images lie 10.7 Å apart. There, at one mean-value k-point, away from Γ, VASP relaxed 20 defect structures with PBEsol, and then, with r²SCAN+rVV10, the best at each charge that the defect held. A relaxation stops, often at its first step in the second functional, once it is predicted to gain under 4 meV more in the first or 8 meV in the second, and that gain is counted. One that runs out of steps may have up to 50 meV left. The size correction (after Kumagai and Oba) uses a static permittivity of 13.3 to 15.6 by axis.", "Only the nearest neighbours are listed, so longer bonds may be left out.", "The remaining notes are on the crystal's structure and ground state.", "The gap in r²SCAN+rVV10 is typically 20 to 30% too narrow, by our tests."], "caution": "Some of these results are doubtful; see the notes after them.", "values": {"host_band_gap_eV": 1.79, "stable_charges": [1, 0], "transition_levels": [{"charges": "+1/0", "above_valence_band_eV": 1.76, "below_conduction_band_eV": 0.03, "kind": "shallow donor"}], "formation_energy_with_fermi_level_at_valence_band_top_eV": {"+1": -1.38, "0": 0.38}, "formation_energy_with_fermi_level_in_mid_gap_eV": -0.48, "growth_for_these_energies": {"favours_the_defect": "most", "chemical_potentials_from_elements_at_0_K_eV": {"La": -1.51, "Ba": -1.42}, "in_equilibrium_with": ["solid LaMg₂P₂ from OQMD"]}}, "structure": {"cell": {"a": 4.354, "c": 7.581}, "sites": [["Ba", "1a", 0, 0, 0], ["Mg", "2d", "1/3", "2/3", 0.3772], ["P", "2d", "1/3", "2/3", 0.7231]], "relaxed_in": "r²SCAN+rVV10", "starting_structure": "a calculated one from the Materials Project"}, "ground_state": {"method": "r²SCAN+rVV10", "program": "our DFT code", "energy_above_hull_meV_per_atom": 0, "magnetic_order": "none"}, "notes_on_the_results": {"notes": ["Aligned by the mean electrostatic potential, HSE06's valence-band top lies 0.28 eV below r²SCAN+rVV10's, and its conduction-band bottom 0.11 eV above r²SCAN+rVV10's, whose gap is 1.40 eV with the supercell's settings. Unless it is said below, a deep level stays put while those edges move, so its depth changes by that edge's shift.", "The level (+1/0) is shallow: no deeper state of its electron was found by a search that began in PBEsol, and a hydrogen-like model with a calculated band mass of 0.41 free-electron masses binds it by roughly 0.028 eV.", "At a charge of +1, it has 6 P at 3.12 to 3.19 Å and 6 Mg at 3.80 Å, where Ba had 6 P at 3.27 Å and 6 Mg at 3.81 Å.", "Where La has a partly filled d or f shell, its levels are less sure, since r²SCAN misplaces such a shell. At a charge of −1 the extra electrons spread widely from each of the search's usual starting structures that settled in PBEsol, whose conduction band lies too low. A DX centre isn't ruled out.", "With the Fermi level at the valence-band top, the formation energy is 2.80 eV at a charge of −1, 5.18 eV at −2 and 8.09 eV at −3. By these runs those charges are never stable, and in a larger cell the defect may not keep them.", "With the Fermi level less than 1.38 eV above the valence-band top its energy is below zero, so it would form until it had pushed the Fermi level back."]}, "run_times": {"this_property": ["Our DFT code, r²SCAN single point, 2 runs (5 atoms): 5 s (81 k-points) and 7 s (375 k-points) on 4 vCPUs (AMD EPYC).", "Our DFT code, r²SCAN single point with band energies, 4 runs (5 atoms): from 4 s (81 k-points, bands at 12 k-points) to 7 s (81 k-points, bands at 68 k-points) on 4 vCPUs (AMD EPYC), summing to 23 s.", "Our DFT code, HSE06 single point (5 atoms, 144 k-points): 18 s on 16 vCPUs (AMD EPYC).", "Our DFT code, r²SCAN DFPT Γ-point phonons, permittivity and Born charges with their ground state (5 atoms, 144 k-points, further k-points of its own for the field's response): 20 s on 16 vCPUs (AMD EPYC).", "pydefect, finite-size charge corrections, 22 runs: 2 to 3 s each on 4 vCPUs, summing to 51 s.", "Its runs, timed or not, include those on the perfect crystal, and any on an element, but not those behind its hull of competing phases."]}}